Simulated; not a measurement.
{"formula": "TmAlS3", "space_group": "Ama2", "property": "relaxed structure and formation energy", "method": {"name": "r²SCAN+rVV10", "program": "our DFT code", "known_error": "On layered crystals in our tests, it missed measured formation enthalpies by 0.08 eV per atom and volumes by 1.9% on average. Its competing phases and elements may have used any of our builds. Put on one zero, their energies agreed within 0.13 meV per atom in nine of ten, but about one magnetic run in fifty ended in another state."}, "notes": ["A learned potential took the relaxation's first steps, and DFT finished it. No distortion of lower symmetry was looked for, except any that an order of spins or orbitals brings, so the crystal may be unstable against one.", "The hull is built from a list of measured and predicted phases of these elements, in the same method. Most of those were relaxed by a learned potential and then loosely by DFT, which in a few left the potential's cell as it was.", "A label such as S1 counts that element's sites, in the structure's order.", "Our list of phases has no other structure of this formula, so none was compared.", "Tm is calculated as trivalent, with its 4f electrons held in the core, so their moment and levels are left out. Its PAW file is pslibrary's, regenerated with an added f projector that was set by agreement with VASP.", "Holding 4f in the core leaves false steps in formation energy from one lanthanide to the next. The energy above the hull mostly cancels these steps. A frozen 4f shell overstates the lanthanides' contraction. In our r²SCAN tests against measured cells, insulators' volumes were typically 2% too large with Pr or Nd and 1 to 2% too small with Dy to Tm, against 0.5% too large with Y, La or Lu. Tm's empty 4f level may really lie below the conduction band, and narrow the gap.", "The gap in r²SCAN+rVV10 is usually too narrow, unless a real 4f level lies inside it."], "structure": {"cell": {"a": 3.821, "b": 20.634, "c": 6.253}, "sites": [["Tm", "4b", 0.25, 0.1707, 0], ["Al", "4b", 0.25, 0.3813, 0.0664], ["S", "4b", 0.25, 0.0744, 0.706], ["S", "4b", 0.25, 0.2816, 0.2323], ["S", "4b", 0.25, 0.3869, 0.7137]], "relaxed_in": "r²SCAN+rVV10", "before_relaxation": {"source": "a calculated one from the Alexandria database", "space_group": "Ama2", "cell": {"a": 3.834, "b": 22.526, "c": 6.321}, "sites": [["Tm", "4b", 0.25, 0.1764, 0], ["Al", "4b", 0.25, 0.3716, 0.0693], ["S", "4b", 0.25, 0.0865, 0.7086], ["S", "4b", 0.25, 0.2797, 0.2327], ["S", "4b", 0.25, 0.3754, 0.7172]]}}, "values": {"formation_energy_eV_per_atom": -1.805, "energy_above_hull_meV_per_atom": 36, "band_gap_eV": 2.8, "gap_is_direct": true, "least_direct_gap_eV": 2.8, "density_g_per_cm3": 3.94, "volume_Å3_per_atom": 24.65, "magnetic_order_without_4f_moments": "none", "dimensions_of_bonding": 2, "is_polar": true, "nearest_neighbours_Å": {"Al–S": 2.21, "Tm–S": 2.62}, "neighbours": {"Tm": "6 S (2 at 2.62, 2 at 2.71 and 2 at 2.72 Å) [TmS₆ octahedron, angles 81 to 96°]", "Al": "4 S (1 at 2.21, 2 at 2.29 and 1 at 2.30 Å) [AlS₄ tetrahedron, angles 101 to 120°]", "S1": "2 Al at 2.29 Å (113° apart) and 1 Tm at 2.71 Å", "S2": "1 Al at 2.30 Å and 3 Tm (1 at 2.71 and 2 at 2.72 Å)", "S3": "1 Al at 2.21 Å and 2 Tm at 2.62 Å"}, "shortest_distances_of_other_pairs_Å": {"Tm–Al": 3.49, "Tm–Tm": 3.82, "Al–Al": 3.82}, "lowest_mixture_of_other_formulas": [{"formula": "Tm3AlS6", "space_group": "Cmc2_1", "share_of_atoms": 0.667, "formation_energy_eV_per_atom": -2.133, "structure_is_from": "Alexandria"}, {"formula": "Al2S3", "space_group": "I4_1/amd", "share_of_atoms": 0.333, "formation_energy_eV_per_atom": -1.26, "structure_is_from": "the Materials Project"}], "energy_above_that_mixture_meV_per_atom": 36}, "notes_on_the_results": {"notes": ["Through its 6 S, Tm shares edges with 2 Tm and 2 Al, and corners with 4 Tm (Tm–S–Tm 129°) and 3 Al. Through its 4 S, Al shares edges with 2 Tm, and corners with 3 Tm and 2 Al (Al–S–Al 113°).", "The strongest bonds, judged by their lengths, form layers, and the shortest contact between those is S–S at 3.62 Å.", "The formation energy is relative to hcp Tm (taken without spin, though weak 5d moments would lower that metal by about 25 meV per atom in r²SCAN with 4f frozen), fcc Al and orthorhombic S₈.", "No moments survive from a start with parallel spins.", "The band gap is direct, at Γ. The valence bands are as high at a point near k = (0, 0, 0.17), to within 0.01 eV. Here k is in the reciprocal axes of the conventional cell."]}, "run_times": {"relaxation_and_ground_state": ["The learned potential PET-OMat, first guess at the structure, which DFT may not use (10 atoms): 7 s on 4 vCPUs (Intel Xeon).", "Our DFT code, r²SCAN+rVV10 single point (10 atoms, 30 k-points, spin-polarised): 11 s on 4 vCPUs (AMD EPYC 9R45).", "Our DFT code, r²SCAN+rVV10 relaxation, 3 runs (10 atoms): from 13 s (144 k-points, 2 steps) to 21 s (30 k-points, 8 steps) on 4 vCPUs, summing to 49 s.", "Our DFT code, r²SCAN+rVV10 single point with band energies (10 atoms, 40 k-points, bands at 71 k-points): 10 s on 16 vCPUs (Intel Xeon).", "Our DFT code, r²SCAN+rVV10 single point with band energies (10 atoms, 40 k-points, bands at 17 k-points): 15 s on 4 vCPUs (Intel Xeon).", "Together these used 8.1 vCPU-minutes."]}}